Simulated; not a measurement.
{"formula": "Ge2Sb2Se5", "space_group": "P-3m1", "property": "point defect", "of": {"defect": "Sb vacancy"}, "method": {"name": "r²SCAN+rVV10 supercell at one k-point, searched from several starting structures in PBEsol, corrected for its size, and set against HSE06's band edges", "program": "VASP 6.6.1, with our DFT code for the band edges and the permittivity, and pydefect 0.10.1 for the correction", "known_error": "This sort of defect wasn't checked systematically, but donors' levels deeper than 0.1 eV were 0.4 eV from measured ones on average, and anion vacancies' 0.6 eV; formation energies were 0.5 eV off for Schottky and Frenkel pairs, nearly all in halides, and a like calculation of neutral oxygen vacancies was 0.8 eV off."}, "notes": ["At a charge of −1 or above, the vacancy's holes can bond the anions around it in many ways. So further starting structures brought those anions together, or moved one towards the empty site. The most promising new structures, if any, were also relaxed in r²SCAN+rVV10, and count where it finds them clearly lower. A still lower one isn't ruled out."], "caution": "Some of these results are doubtful; see the notes after them.", "values": {"host_band_gap_eV": 0.46, "stable_charges": [0, -1, -2, -3], "transition_levels": [{"charges": "0/-1", "above_valence_band_eV": 0.0, "below_conduction_band_eV": 0.46, "kind": "shallow acceptor"}, {"charges": "-1/-2", "above_valence_band_eV": 0.0, "below_conduction_band_eV": 0.46, "kind": "shallow acceptor"}, {"charges": "-2/-3", "above_valence_band_eV": 0.01, "below_conduction_band_eV": 0.45, "kind": "shallow acceptor"}], "formation_energy_with_fermi_level_at_valence_band_top_eV": {"0": -0.37, "-1": -0.37, "-2": -0.37, "-3": -0.36}, "formation_energy_with_fermi_level_in_mid_gap_eV": -1.05, "growth_for_these_energies": {"favours_the_defect": "most", "chemical_potentials_from_elements_at_0_K_eV": {"Sb": -0.09}, "in_equilibrium_with": ["the phases into which the crystal would decompose, in its place", "solid GeSe from Alexandria", "solid Sb₂Se₃ from the Materials Project", "solid GeSe₂ from the Materials Project"]}, "opposite_growth": {"chemical_potentials_from_elements_at_0_K_eV": {"Sb": 0.0}, "in_equilibrium_with": ["the phases into which the crystal would decompose, in its place", "elemental Sb"], "adds_to_formation_energy_eV": 0.09}}, "structure": {"cell": {"a": 3.997, "c": 16.174}, "sites": [["Ge", "2d", "1/3", "2/3", 0.0998], ["Sb", "2c", 0, 0, 0.3156], ["Se", "1a", 0, 0, 0], ["Se", "2d", "1/3", "2/3", 0.4114], ["Se", "2d", "1/3", "2/3", 0.8027]], "relaxed_in": "r²SCAN+rVV10", "starting_structure": "a calculated one, made by putting other elements into a structure from the Materials Project or the Crystallography Open Database and relaxing it with the learned potential PET-OMat"}, "ground_state": {"method": "r²SCAN+rVV10", "program": "our DFT code", "energy_above_hull_meV_per_atom": 41, "magnetic_order": "none"}, "notes_on_the_results": {"notes": ["Its formation energy is below zero at every Fermi level, so either the crystal takes up this defect in bulk, or a competing phase that would limit it isn't listed.", "Charges from +1 to −3 were calculated, in a supercell of 63 atoms whose images lie 10.6 Å apart. There, at one mean-value k-point, away from Γ, VASP relaxed 23 defect structures with PBEsol, and then, with r²SCAN+rVV10, the best at each charge that the defect held. A relaxation stops, often at its first step in the second functional, once it is predicted to gain under 4 meV more in the first or 8 meV in the second, and that gain is counted. One that runs out of steps may have up to 50 meV left. The size correction (after Kumagai and Oba) uses a static permittivity taken as 29 to over 200 by axis. In our DFT code's perturbation theory with r²SCAN a polar vibration is imaginary, at 64i cm⁻¹, perhaps only for want of k-points, and that vibration is taken as real and very soft. That functional gives this crystal a direct gap of only 0.33 eV, so the permittivity is a rough one, from a coarse k-mesh that avoids the points of high symmetry.", "Aligned by the mean electrostatic potential, HSE06's valence-band top lies 0.07 eV below r²SCAN+rVV10's, and its conduction-band bottom 0.07 eV above r²SCAN+rVV10's, whose gap is 0.32 eV with the supercell's settings. These values leave out spin–orbit coupling, which narrows the ground state's gap by 0.07 eV. Unless it is said below, a deep level stays put while those edges move, so its depth changes by that edge's shift.", "The level (0/−1) is shallow: no deeper state of its hole was found by a search that began in PBEsol, and a hydrogen-like model with a calculated band mass of 0.21 free-electron masses binds it by under 0.01 eV. The level (−1/−2) is shallow: no deeper state of its hole was found by a search that began in PBEsol, and a hydrogen-like model with a calculated band mass of 0.21 free-electron masses binds it by under 0.01 eV. The level (−2/−3) is shallow: no deeper state of its hole was found by a search that began in PBEsol, and a hydrogen-like model with a calculated band mass of 0.21 free-electron masses binds it by under 0.01 eV.", "At a charge of −3, its 6 nearest Se (at first 2.78 to 3.00 Å away) move by under 0.05 Å on average.", "These energies put the crystal 41 meV per atom above its competing phases of other formulas, so it is taken as level with them, which narrows the chemical potentials' range or fixes them.", "With the Fermi level at the valence-band top, the formation energy is 1.53 eV at a charge of +1. By these runs that charge is never stable, and in a larger cell the defect may not keep it.", "The remaining notes are on the crystal's structure and ground state.", "In r²SCAN+rVV10, a gap as narrow as this crystal's is often half the real one, or less."]}, "run_times": {"this_property": ["Our DFT code, r²SCAN single point, 2 runs (9 atoms): 6 s (72 k-points) and 9 s (225 k-points) on 4 vCPUs (AMD EPYC).", "Our DFT code, r²SCAN single point with band energies, 4 runs (9 atoms, 144 k-points): from 8 s (bands at 4 k-points) to 16 s (bands at 95 k-points) on 4 vCPUs (AMD EPYC), summing to 43 s.", "Our DFT code, HSE06 single point with band energies (9 atoms, 98 k-points, bands at 3 k-points): 82 s on 16 vCPUs (AMD EPYC).", "Our DFT code, r²SCAN DFPT permittivity and Born charges with their ground state (9 atoms, 36 k-points): 7.1 min on 4 vCPUs (AMD EPYC).", "Our DFT code, r²SCAN DFPT Γ-point phonons with their ground state (9 atoms, 36 k-points): 4.0 min on 16 vCPUs (AMD EPYC).", "pydefect, finite-size charge corrections, 24 runs: 2 to 3 s each on 4 vCPUs, summing to 51 s.", "Its runs, timed or not, include those on the perfect crystal, and any on an element, but not those behind its hull of competing phases."]}}